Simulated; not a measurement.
{"formula": "NiPd6Zn2", "space_group": "Fmmm", "property": "magnetic ground state among collinear orders", "method": {"name": "r²SCAN", "program": "dft", "known_error": "On metals of V to Ni other than oxides and halides in our tests, it told rightly whether a magnet has a net moment or is an antiferromagnet in 82 of 96, made strong magnets' net moments 14% too large on average, and gave moments to 13 of 22 that have no magnetic order. Its competing phases and elements may have used any of our builds. Put on one zero, their energies agreed within 0.13 meV per atom in nine of ten, but about one magnetic run in fifty ended in another state."}, "notes": ["The moments are spins alone, and a site's is that within a sphere whose radius is about 0.4 of its atom's shortest bond.", "A label such as Pd1 counts that element's sites, in the structure's order.", "Moments that are too large can reverse the polarisation's sign, as they do in iron.", "In our tests r²SCAN made most magnetic metals' net moments too large, a few by over half. A weak moment can be several times too large, and even a large one may not be real."], "caution": "Some of these results are doubtful; see the notes after them.", "values": {"magnetic_order": "ferromagnetic", "kind_of_order_is_decided_in_this_method": false, "net_moment_μB_per_formula_unit": 1.56, "magnetisation_T": 0.14, "site_moments_μB": {"Ni": 1.16, "Pd1": 0.11, "Pd2": [0.08, 0.05]}, "spin_polarisation_at_fermi_level_percent": -36, "list_of_orders_from_another_structure_or_filling": [{"order": "spins opposed in none of the Ni–Ni pairs at 4.04 Å, half at 5.56 Å and half at 6.38 Å", "energy_meV_per_magnetic_atom": -21}, {"order": "spins opposed in all of the Ni–Ni pairs at 4.04 Å, half at 5.56 Å and half at 6.38 Å", "energy_meV_per_magnetic_atom": -7.9}, {"order": "parallel spins", "energy_meV_per_magnetic_atom": 0}, {"order": "spins opposed in none of the Ni–Ni pairs at 4.04 Å, all at 5.56 Å and none at 6.38 Å", "energy_meV_per_magnetic_atom": 8.5}]}, "structure": {"cell": {"a": 4.019, "b": 10.427, "c": 12.105}, "sites": [["Ni", "4a", 0, 0, 0], ["Pd", "8h", 0, 0.343, 0], ["Pd", "16m", 0, 0.1555, 0.1668], ["Zn", "8i", 0, 0, 0.3365]], "relaxed_in": "r²SCAN", "starting_structure": "a calculated one from the Alexandria database"}, "ground_state": {"method": "r²SCAN", "program": "dft", "energy_above_hull_meV_per_atom": 19}, "notes_on_the_results": {"notes": ["By their coarse meshes of k-points, the list's energies can be several meV off.", "The polarisation is averaged over about 0.1 eV, and is negative since it favours the minority spin.", "The magnetic order is undecided, since the lowest states are too close to rank with confidence. One of them has opposed spins and no net moment, and the values are for another.", "This is the lowest state found from seven collinear starts. The list's distances and energies, per Ni, are from rougher runs with fewer k-points, on the structure to which parallel spins first relaxed. With the two compared states relaxed and with the full k-points, the best other state lies 1.8 meV per Ni higher. The list leaves out further states, from +8.7 up.", "Parallel spins gain 30 meV per Ni by a distortion that changes the crystal's symmetry, to which an opposed order led, and the comparison allows for that.", "The list is from before parallel spins gained 30 meV per Ni, so its differences hold much of that gain, and aren't couplings of the spins."]}}